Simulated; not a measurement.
{"formula": "Ca2Ag3AuAl4", "space_group": "P-4m2", "property": "orbital make-up of the electronic states", "method": {"name": "r²SCAN, with Löwdin's projections of the states", "program": "our DFT code", "known_error": "In our tests on 61 crystals, our DFT code and VASP agreed within 0.05 eV on a centre and 1 point on a share nine times in ten, but another choice of orbitals often changes a share by 10 to 60% of itself, and typically moves a centre by 0.1 eV, or by 0.3 for an early metal's d and 0.7 for a metal's p."}, "notes": ["Our DFT code projects the states on free atoms' orbitals, made orthogonal by Löwdin's method, and our own script averages over energy, so counts and shares are approximate.", "A shell's centre is the mean energy of the middle 80% of its filled states, over all its element's atoms, and its marks are the means around their 10% and 90% points. Its count includes its share of the bonds, so a formally empty shell has one too.", "Energies are from the Fermi level, and states are counted down to −12 eV, or −17 for Al 3p. A shell may have gaps between its marks, so its centre is a mean and needn't be a level. Weight in a distant band can pull a mark far out, and the centre too.", "Densities of states are of both spins, and are converged to about 5%, except beside narrow peaks and in dips. Those at the Fermi level are averaged over about 0.1 eV, so beside a steep edge they take in its tail.", "The rest of the states lies in shells that aren't named, such as most elements' outer s, or in no orbital, as between the atoms. Most metals' empty p shells aren't projected on, so their neighbours' counts and shares take in part of that weight.", "The empty d shell of Ca is projected on for the shares, and not for the counts.", "The d shell of Ca is wide enough to take in part of the neighbours' states, so its weight at the Fermi level can be too high.", "These states are calculated without spin–orbit coupling, which would split Au 5d."], "values": {"filled_shells": {"Ag 4d": {"electrons_per_atom": 9.8, "centre_eV": -5.67, "lower_mark_eV": -6.4, "upper_mark_eV": -4.7}, "Au 5d": {"electrons_per_atom": 9.6, "centre_eV": -5.36, "lower_mark_eV": -6.6, "upper_mark_eV": -4.1}, "Al 3p": {"electrons_per_atom": 2.6, "centre_eV": -2.71, "lower_mark_eV": -6.4, "upper_mark_eV": -0.4}}, "states_at_the_fermi_level_per_eV_per_atom": 0.41, "mean_states_per_eV_per_atom_in_ranges_from_the_fermi_level": {"−1.5 to 0 eV": 0.43, "−0.3 to 0 eV": 0.44, "0 to 0.3 eV": 0.39, "0 to 1.5 eV": 0.36}, "shares_at_the_fermi_level_percent": {"Al 3p": 54, "Ca 3d": 22, "Ag 4d": 4, "Au 5d": 2, "the rest": 17}, "states_at_the_fermi_level_per_eV_per_atom_of_its_element": {"Ca 3d": 0.45, "Ag 4d": 0.061, "Au 5d": 0.097, "Al 3p": 0.55}}, "structure": {"cell": {"a": 4.367, "c": 10.788}, "sites": [["Ca", "2g", 0, 0.5, 0.249], ["Ag", "1a", 0, 0, 0], ["Ag", "2g", 0, 0.5, 0.6373], ["Au", "1b", 0.5, 0.5, 0], ["Al", "1c", 0.5, 0.5, 0.5], ["Al", "1d", 0, 0, 0.5], ["Al", "2g", 0, 0.5, 0.8735]], "relaxed_in": "r²SCAN", "starting_structure": "a calculated one from the Alexandria database"}, "ground_state": {"method": "r²SCAN", "program": "our DFT code", "energy_above_hull_meV_per_atom": 71, "magnetic_order": "none"}, "notes_on_the_results": {"notes": ["Within 1.5 eV of the Fermi level the density of states, per eV and atom and averaged over about 0.1 eV, is highest (0.51) at −0.40 eV. Within 1.5 eV of the Fermi level it is lowest (0.30) at +1.25 eV."]}, "run_times": {"this_property": ["Our DFT code, r²SCAN single point with density of states, 2 runs (10 atoms, 256 k-points, 1,350-point k-mesh for the density of states): 20 to 24 s each on 16 vCPUs (AMD EPYC).", "Of these, the runs added for the analysis of the shells (methods run: r²SCAN) used 5.3 vCPU-minutes.", "Of these, the runs added for the analysis of the Fermi level (methods run: r²SCAN) used 6.4 vCPU-minutes.", "A calculation may also rest on runs that weren't added for it."]}}